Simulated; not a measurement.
{"formula": "Ag2SiS3", "space_group": "Cc", "property": "infrared spectrum", "method": {"name": "r²SCAN, from the harmonic vibrations at Γ and the Born charges", "program": "dft", "known_error": "In our tests of r²SCAN on 200 measured infrared and Raman lines of 41 crystals, half of the frequencies were within 1.6% and nine in ten within 7%, soft ones worst, but no intensity was compared with a measurement."}, "notes": ["By symmetry, the optical modes are 16A′ + 17A″, seen in both Raman and infrared spectra.", "Only a few kinds of bond are examined in naming a mode's motion, so it may also stretch others.", "The lines are at their harmonic, transverse frequencies. Stability away from Γ wasn't calculated. Intensities are areas, averaged over directions and for a mole of the formula as it's written. A relative one has the largest as 100. Brackets give the direction of the field that is absorbed. Only the main shares of the kinetic energy are given.", "The remaining notes are on the crystal's structure and ground state.", "r²SCAN puts Cu's and Ag's filled d levels too high, so such a compound's gap is typically 0.6 to 1.1 eV too narrow, and can close."], "caution": "The crystal's structure or ground state is in some doubt; see the notes after the results.", "structure": {"cell": {"a": 6.601, "b": 12.344, "c": 6.428, "beta": 103.86}, "sites": [["Ag", "4a", 0, 0.0999, 0], ["Ag", "4a", 0.0319, 0.2621, 0.5146], ["Si", "4a", 0.4778, 0.0792, 0.4841], ["S", "4a", 0.1036, 0.4399, 0.3373], ["S", "4a", 0.1292, 0.282, 0.9156], ["S", "4a", 0.1543, 0.0806, 0.4098]], "relaxed_in": "r²SCAN", "starting_structure": "a calculated one from the Open Quantum Materials Database"}, "values": {"infrared_active_lines": 33, "strongest_line_cm-1": 576, "its_intensity_km_per_mol": 563, "total_intensity_km_per_mol": 2034, "highest_polar_longitudinal_frequency_cm-1": 609, "lines": [{"frequency_cm-1": 23, "symmetry": "A′ (⊥ b)", "relative_intensity": 0, "raman_active": true, "kinetic_energy": "Ag 85%"}, {"frequency_cm-1": 31, "symmetry": "A″ (∥ b)", "relative_intensity": 0, "raman_active": true, "kinetic_energy": "Ag 91%"}, {"frequency_cm-1": 39, "symmetry": "A′ (⊥ b)", "relative_intensity": 0, "raman_active": true, "kinetic_energy": "Ag 92%"}, {"frequency_cm-1": 41, "symmetry": "A″ (∥ b)", "relative_intensity": 0, "raman_active": true, "kinetic_energy": "Ag 89%"}, {"frequency_cm-1": 42, "symmetry": "A″ (∥ b)", "relative_intensity": 0, "raman_active": true, "kinetic_energy": "Ag 93%"}, {"frequency_cm-1": 43, "symmetry": "A′ (⊥ b)", "relative_intensity": 0, "raman_active": true, "kinetic_energy": "Ag 87%"}, {"frequency_cm-1": 61, "symmetry": "A″ (∥ b)", "relative_intensity": 0, "raman_active": true, "kinetic_energy": "Ag 90%"}, {"frequency_cm-1": 69, "symmetry": "A′ (⊥ b)", "relative_intensity": 0, "raman_active": true, "kinetic_energy": "Ag 77%, S 16%"}, {"frequency_cm-1": 74, "symmetry": "A″ (∥ b)", "relative_intensity": 0, "raman_active": true, "kinetic_energy": "Ag 92%"}, {"frequency_cm-1": 107, "symmetry": "A′ (⊥ b)", "relative_intensity": 7, "raman_active": true, "kinetic_energy": "Ag 52%, S 37%"}, {"frequency_cm-1": 117, "symmetry": "A′ (⊥ b)", "relative_intensity": 5, "raman_active": true, "kinetic_energy": "S 39%, Ag 36%, Si 25%"}, {"frequency_cm-1": 141, "symmetry": "A″ (∥ b)", "relative_intensity": 7, "raman_active": true, "kinetic_energy": "S 46%, Ag 36%, Si 18%"}, {"frequency_cm-1": 150, "symmetry": "A″ (∥ b)", "relative_intensity": 0, "raman_active": true, "kinetic_energy": "S 65%, Si 25%"}, {"frequency_cm-1": 186, "symmetry": "A′ (⊥ b)", "relative_intensity": 0, "raman_active": true, "kinetic_energy": "S 90%"}, {"frequency_cm-1": 191, "symmetry": "A″ (∥ b)", "relative_intensity": 0, "raman_active": true, "kinetic_energy": "S 87%"}, {"frequency_cm-1": 198, "symmetry": "A′ (⊥ b)", "relative_intensity": 0, "raman_active": true, "kinetic_energy": "S 63%, Si 24%"}, {"frequency_cm-1": 220, "symmetry": "A′ (⊥ b)", "relative_intensity": 4, "raman_active": true, "kinetic_energy": "S 89%"}, {"frequency_cm-1": 226, "symmetry": "A″ (∥ b)", "relative_intensity": 0, "raman_active": true, "kinetic_energy": "S 82%"}, {"frequency_cm-1": 232, "symmetry": "A′ (⊥ b)", "relative_intensity": 9, "raman_active": true, "kinetic_energy": "S 83%"}, {"frequency_cm-1": 237, "symmetry": "A″ (∥ b)", "relative_intensity": 0, "raman_active": true, "kinetic_energy": "S 91%"}, {"frequency_cm-1": 253, "symmetry": "A′ (⊥ b)", "relative_intensity": 10, "raman_active": true, "kinetic_energy": "S 81%"}, {"frequency_cm-1": 253, "symmetry": "A″ (∥ b)", "relative_intensity": 0, "raman_active": true, "kinetic_energy": "S 88%"}, {"frequency_cm-1": 264, "symmetry": "A″ (∥ b)", "relative_intensity": 10, "raman_active": true, "kinetic_energy": "S 88%"}, {"frequency_cm-1": 274, "symmetry": "A′ (⊥ b)", "relative_intensity": 4, "raman_active": true, "kinetic_energy": "S 84%"}, {"frequency_cm-1": 289, "symmetry": "A″ (∥ b)", "relative_intensity": 0, "raman_active": true, "kinetic_energy": "S 80%, Si 20%"}, {"frequency_cm-1": 351, "symmetry": "A′ (⊥ b)", "relative_intensity": 6, "raman_active": true, "kinetic_energy": "S 87%"}, {"frequency_cm-1": 378, "symmetry": "A″ (∥ b)", "relative_intensity": 4, "raman_active": true, "kinetic_energy": "S 85%", "motion": "stretches Si–S"}, {"frequency_cm-1": 387, "symmetry": "A′ (⊥ b)", "relative_intensity": 79, "raman_active": true, "kinetic_energy": "S 59%, Si 41%", "motion": "stretches Si–S"}, {"frequency_cm-1": 422, "symmetry": "A″ (∥ b)", "relative_intensity": 4, "raman_active": true, "kinetic_energy": "Si 61%, S 39%", "motion": "stretches Si–S"}, {"frequency_cm-1": 474, "symmetry": "A″ (∥ b)", "relative_intensity": 71, "raman_active": true, "kinetic_energy": "Si 51%, S 49%", "motion": "stretches Si–S"}, {"frequency_cm-1": 513, "symmetry": "A′ (⊥ b)", "relative_intensity": 14, "raman_active": true, "kinetic_energy": "Si 53%, S 47%", "motion": "stretches Si–S"}, {"frequency_cm-1": 575, "symmetry": "A″ (∥ b)", "relative_intensity": 22, "raman_active": true, "kinetic_energy": "Si 65%, S 35%", "motion": "stretches Si–S"}, {"frequency_cm-1": 576, "symmetry": "A′ (⊥ b)", "relative_intensity": 100, "raman_active": true, "kinetic_energy": "Si 65%, S 35%", "motion": "stretches Si–S"}]}, "ground_state": {"method": "r²SCAN", "program": "dft", "energy_above_hull_meV_per_atom": 14, "magnetic_order": "none"}, "notes_on_the_results": {"notes": ["The Born charges, as means over directions and each element's atoms, are 1.08 for Ag, 3.06 for Si and −1.74 for S. A line's dipole needn't follow from the mean Born charges, since their principal values run from −3.00 to −0.94 for S.", "The remaining notes are on the crystal's structure and ground state.", "Started from a learned potential's guess instead, DFT relaxes the crystal into another form, with space group Cc and 20.89 Å³ per atom, which is 10 meV per atom lower.", "Another structure of this formula, one from the Materials Project in space group P2_1/c, lies 11 meV per atom below the crystal."]}, "run_times": {"this_property": ["r²SCAN DFPT Γ-point phonons, permittivity and Born charges with their ground state (12 atoms, 80 k-points, further k-points of its own for the field's response): 81 s on 16 vCPUs (AMD EPYC)."]}}